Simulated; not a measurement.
{"formula": "Na3ScPu2Se6", "space_group": "C2/m", "property": "orbital make-up of the electronic states", "method": {"name": "r²SCAN+rVV10, with Löwdin's projections of the states", "program": "our DFT code", "known_error": "In our tests on 61 crystals, our DFT code and VASP agreed within 0.05 eV on a centre and 1 point on a share nine times in ten, but another choice of orbitals often changes a share by 10 to 60% of itself, and typically moves a centre by 0.1 eV, or by 0.3 for an early metal's d and 0.7 for a metal's p."}, "notes": ["Our DFT code projects the states on free atoms' orbitals, made orthogonal by Löwdin's method, and our own script averages over energy, so counts and shares are approximate.", "A shell's centre is the mean energy of the middle 80% of its filled states, over all its element's atoms, and its marks are the means around their 10% and 90% points. Its count includes its share of the bonds, so a formally empty shell has one too.", "In reality the 5f states of Pu are much changed by spin–orbit coupling and by correlation, which are left out, so their figures are only a rough guide.", "The shares of the highest filled and the lowest empty state are means over any states that are degenerate with them. Those within 0.3 eV can differ, since a flatter band nearby can outweigh that state.", "The rest of the states lies in shells that aren't named, such as most elements' outer s, or in no orbital, as between the atoms. Most metals' empty p shells aren't projected on, so their neighbours' counts and shares take in part of that weight.", "The d shells of Sc and Pu are wide enough to take in part of the neighbours' states, so their weight in the filled states can be too high.", "These states are calculated without spin–orbit coupling, which would split Se 4p.", "The remaining notes are on the crystal's structure and ground state.", "A partly filled 5f shell has several states in r²SCAN, and a calculation can end in one that is up to 0.1 eV per atom above the lowest, with another gap and another ranking of the magnetic orders.", "r²SCAN puts the filled 5f levels of plutonium too high and the empty ones too low, so the real gap may be much wider than r²SCAN's.", "r²SCAN+rVV10 can choose the wrong magnetic order, or give one to a crystal that really has none."], "caution": "The crystal's structure or ground state is in some doubt; see the notes after the results.", "values": {"filled_shells": {"Sc 3d": {"electrons_per_atom": 1.6, "centre_eV": null, "lower_mark_eV": null, "upper_mark_eV": -1.9}, "Pu 6d": {"electrons_per_atom": 2.1, "centre_eV": null, "lower_mark_eV": null, "upper_mark_eV": -2.2}, "Pu 5f": {"electrons_per_atom": 5.3, "centre_eV": -0.89, "lower_mark_eV": -2.2, "upper_mark_eV": -0.4}, "Se 4p": {"electrons_per_atom": 4.7, "centre_eV": -2.81, "lower_mark_eV": -4.0, "upper_mark_eV": -1.7}}, "shares_within_0.3_eV_of_the_valence_band_top_percent": {"Pu 5f": 65, "Se 4p": 30, "Pu 6d": 2, "Sc 3d": 1, "the rest": 2}, "shares_within_0.3_eV_of_the_conduction_band_bottom_percent": {"Pu 5f": 88, "Se 4p": 5, "Sc 3d": 3, "Pu 6d": 3, "the rest": 2}, "shares_of_the_highest_filled_state_percent": {"Se 4p": 51, "Pu 5f": 46, "Pu 6d": 1, "the rest": 1}, "shares_of_the_lowest_empty_state_percent": {"Pu 5f": 93, "Sc 3d": 3, "Pu 6d": 3, "Se 4p": 1, "the rest": 1}, "other_spins_edge_below_the_valence_band_top_eV": 1.33, "other_spins_edge_above_the_conduction_band_bottom_eV": 0.65, "top_and_bottom_have_opposite_spins": false}, "structure": {"cell": {"a": 7.116, "b": 12.449, "c": 7.226, "beta": 109.45}, "sites": [["Na", "2a", 0, 0, 0], ["Na", "4g", 0, 0.3302, 0], ["Sc", "2d", 0, 0.5, 0.5], ["Pu", "4h", 0, 0.1661, 0.5], ["Se", "4i", 0.2609, 0, 0.7308], ["Se", "8j", 0.235, 0.342, 0.731]], "relaxed_in": "r²SCAN+rVV10", "starting_structure": "a calculated one from the Alexandria database"}, "ground_state": {"method": "r²SCAN+rVV10", "program": "our DFT code", "energy_above_hull_meV_per_atom": 10, "magnetic_order": "ferromagnetic", "kind_of_order_is_decided_in_this_method": false}, "notes_on_the_results": {"notes": ["Part of Sc 3d lies far down, among the s bands, which pull its lower mark down to −8.0 eV, and can pull its centre too, which comes out at −3.00 eV, so neither is given as a value.", "Part of Pu 6d lies far down, among the s bands, which pull its lower mark down to −12.9 eV, and can pull its centre too, which comes out at −4.80 eV, so neither is given as a value.", "Energies are from the valence-band top, and states are counted down to −12 eV, or −17 for Sc 3d, Pu 6d and Se 4p. A shell may have gaps between its marks, so its centre is a mean and needn't be a level. Weight in a distant band can pull a mark far out, and the centre too.", "The remaining notes are on the crystal's structure and ground state.", "The ground state's moments on plutonium are the spins alone, without the orbital moments that spin–orbit coupling brings. The real moments on plutonium, and their order, may be quite different, or they may vanish.", "The magnetic order is undecided, since the lowest states are too close to rank with confidence."]}, "run_times": {"this_property": ["Our DFT code, r²SCAN+rVV10 single point with density of states (12 atoms, 5×5×5 k-mesh, 800-point k-mesh for the density of states, spin-polarised): 1.9 min on 16 vCPUs (Intel Xeon)."]}}